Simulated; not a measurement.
{"formula": "TiTaCuAu", "space_group": "P4mm", "property": "Bader charges", "method": {"name": "r²SCAN, with Bader's analysis of the density", "program": "our DFT code", "known_error": "In our tests on over 100 crystals, our DFT code's and VASP's mean charges of an element differed by 0.01 e in the median, and by about 0.3 e at most, in perchlorates, where our DFT code's match a calculation with all the electrons."}, "notes": ["A Bader charge is not an oxidation state: in a salt it's usually smaller, and in an alloy it also counts how the atoms share the space.", "Our own script averages the atoms' charges, and gives any maximum of the density on a bond between two like atoms of a non-metal or metalloid to those atoms.", "Electrons between the atoms, as in an electride, count as an atom's unless the density has a maximum there.", "The values leave out spin–orbit coupling."], "structure": {"cell": {"a": 3.229, "c": 6.046}, "sites": [["Ti", "1a", 0, 0, 0], ["Ta", "1b", 0.5, 0.5, 0.2832], ["Cu", "1a", 0, 0, 0.5135], ["Au", "1b", 0.5, 0.5, 0.7526]], "relaxed_in": "r²SCAN", "starting_structure": "a calculated one from the Alexandria database"}, "values": {"mean_charges_e": {"Ti": 1.31, "Ta": 0.24, "Cu": -0.39, "Au": -1.15}, "mean_basin_volumes_Å3": {"Ti": 10.3, "Ta": 18.5, "Cu": 13.3, "Au": 20.9}}, "ground_state": {"method": "r²SCAN", "program": "our DFT code", "energy_above_hull_meV_per_atom": 48, "magnetic_order": "none"}, "run_times": {"this_property": ["Our DFT code, r²SCAN single point with Bader charges (4 atoms, 3,388 k-points): 26 s on 4 vCPUs (AMD EPYC)."]}}